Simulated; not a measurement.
{"formula": "Ba2AtBr3", "space_group": "P-4m2", "property": "electric field gradients and quadrupole couplings", "method": {"name": "r²SCAN+rVV10", "program": "dft", "known_error": "In our tests on 74 crystals, 83 quadrupole couplings of various elements lay typically 10% from the measured ones, and within 25% four times in five, though small ones can be far off."}, "notes": ["The gradients are for atoms at rest. Vzz is the tensor's principal value of largest size. A coupling is the size of eQVzz/h, for the isotope's tabulated quadrupole moment Q (Stone, IAEA, INDC(NDS)-0833, 2021). A site's number counts its element's sites in the structure's order.", "Spin–orbit coupling is left out, which can move the gradients at and beside At. In our tests it moved some heavy elements' by next to nothing, and Bi's in Bi₂Se₃ by over half.", "We haven't compared a gradient at At with measurement, so the known error doesn't cover it.", "The remaining notes are on the crystal's structure and ground state.", "Nearly all the compounds of At from which the hull is built are copies of like elements' compounds, so a missing competing phase is likelier than usual.", "Spin–orbit coupling, left out unless a result names it, is strong in At. In our r²SCAN tests it raised four astatides' formation energies by 0.2 eV per At atom, lowered KAtF₄'s by as much, and narrowed the astatides' gaps by up to 0.9 eV.", "The gap of a halide in r²SCAN+rVV10 is typically 25 to 35% too narrow, by our tests.", "With spin–orbit coupling a gap in r²SCAN+rVV10 is usually too narrow, so it needn't be nearer the real one than the gap without."], "caution": "Some of these results are doubtful; see the notes after them.", "values": {"sites": {"Ba": {"Vzz_1e21_V_per_m2": -1.3, "asymmetry": 0.91, "isotope": "137Ba", "quadrupole_coupling_size_MHz": 7.43, "highest_NQR_line_MHz": 4.2}, "At": {"Vzz_1e21_V_per_m2": 5.58, "asymmetry": 0.0}, "Br1": {"Vzz_1e21_V_per_m2": 2.44, "asymmetry": 0.0, "Vzz_axis": "along c", "isotope": "79Br", "quadrupole_coupling_size_MHz": 18.2, "highest_NQR_line_MHz": 9.09}, "Br2": {"Vzz_1e21_V_per_m2": -1.6, "asymmetry": 0.0, "Vzz_axis": "along c", "isotope": "79Br", "quadrupole_coupling_size_MHz": 12.0, "highest_NQR_line_MHz": 5.98}, "Br3": {"Vzz_1e21_V_per_m2": -2.01, "asymmetry": 0.0, "Vzz_axis": "along c", "isotope": "79Br", "quadrupole_coupling_size_MHz": 15.0, "highest_NQR_line_MHz": 7.52}}}, "structure": {"cell": {"a": 5.574, "c": 7.895}, "sites": [["Ba", "2g", 0, 0.5, 0.2659], ["At", "1a", 0, 0, 0], ["Br", "1b", 0.5, 0.5, 0], ["Br", "1c", 0.5, 0.5, 0.5], ["Br", "1d", 0, 0, 0.5]], "relaxed_in": "r²SCAN+rVV10", "starting_structure": "a guess, made by putting other elements into another crystal's structure, with its cell estimated from like compounds, by learned potentials and a fit to DFT's volumes"}, "ground_state": {"method": "r²SCAN+rVV10", "program": "dft", "energy_above_hull_meV_per_atom": 89, "magnetic_order": "none"}, "notes_on_the_results": {"notes": ["By Löwdin's projections, Br1's p orbital along the axis of Vzz holds 1.83 electrons, and the two across it 1.84 each on average; Br2's p orbital along the axis of Vzz holds 1.83 electrons, and the two across it 1.82 each on average; Br3's p orbital along the axis of Vzz holds 1.83 electrons, and the two across it 1.82 each on average. These counts move charge from anions to cations, so they compare only between sites with like neighbours, and to about 0.03 electron. In our tests an imbalance of under 0.2 electron followed the gradient poorly.", "Where the asymmetry is near 1, Vzz's sign and axis say little."]}, "run_times": {"this_property": ["r²SCAN+rVV10 single point with electric field gradients (6 atoms, 150 k-points): 27 s on 4 vCPUs (Intel Xeon).", "r²SCAN+rVV10 single point (6 atoms, 150 k-points): 29 s on 4 vCPUs (Intel Xeon).", "Together these used 3.7 vCPU-minutes."]}}